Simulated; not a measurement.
{"formula": "UO2", "space_group": "Fm-3m", "property": "a calculation that gave no result", "of": {"calculation": "a fit to the energies of spin orders", "settings": {"transition": "Néel"}}, "method": {"name": "a fit to the energies of spin orders, for the crystal as relaxed in r²SCAN+U (U = 1 eV on uranium)", "program": "The DFT code for the ground state"}, "notes": ["The remaining notes are on the crystal's structure and ground state.", "A real form can lie above another if it is made at high pressure or temperature. DFT can also misrank two forms, as r²SCAN puts rutile above anatase, and hcp Co above bcc.", "The ground state's moments on uranium are the spins alone, without the orbital moments that spin–orbit coupling brings. The real moments on uranium, and their order, may be quite different, or they may vanish.", "An order of f orbitals can distort a crystal far more here than it really does.", "In our tests on UO₂, CeO₂ and CeF₃, the gap in r²SCAN+U was about 1 to 3 eV too narrow (against the measured gaps in Chen and Kaltsoyannis, J. Phys. Chem. C 126, 11426, 2022; Lukens et al., Chemical Science, 2023; and Itoh et al., Journal of Luminescence, 2009).", "r²SCAN+U can choose the wrong magnetic order, or give one to a crystal that really has none."], "caution": "The crystal's structure or ground state is in some doubt; see the notes after the results.", "structure": {"cell": {"a": 5.486}, "sites": [["U", "4a", 0, 0, 0], ["O", "8c", 0.25, 0.25, 0.25]], "relaxed_in": "r²SCAN+U (U = 1 eV on uranium)", "starting_structure": "a measured one from the Crystallography Open Database"}, "ground_state": {"method": "r²SCAN+U", "program": "dft", "energy_above_hull_meV_per_atom": 14, "magnetic_order": "antiferromagnetic"}, "notes_on_the_results": {"notes": ["The script that sets up and analyses its runs stopped with an error, which tells nothing about the crystal or the program.", "The remaining notes are on the crystal's structure and ground state.", "The crystal lies 14 meV per atom above another structure of this formula, one from our own calculations in space group Cmce.", "An order of the f orbitals strains the crystal by up to 2.7% and shifts atoms by up to 0.01 Å, which is averaged out in the structure that is given."]}, "run_times": {"this_calculation": ["r²SCAN+U single point, 14 runs (spin-polarised): from 24 s (6 atoms, 108 k-points) to 5.6 min (12 atoms, 54 k-points) on 4 vCPUs (AMD EPYC), summing to 18 min.", "UppASD, classical Heisenberg Monte Carlo temperature scan with the model's ground state, unfinished (2 spins and 12 couplings per cell, supercells of some thousands of spins): 45 s on 16 vCPUs (AMD EPYC).", "Together these used 84 vCPU-minutes."]}}